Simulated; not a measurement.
{"formula": "Cs3RbNp2Te6", "space_group": "C2/m", "property": "orbital make-up of the electronic states", "method": {"name": "r²SCAN+rVV10, with Löwdin's projections of the states", "program": "our DFT code", "known_error": "In our tests on 61 crystals, our DFT code and VASP agreed within 0.05 eV on a centre and 1 point on a share nine times in ten, but another choice of orbitals often changes a share by 10 to 60% of itself, and typically moves a centre by 0.1 eV, or by 0.3 for an early metal's d and 0.7 for a metal's p."}, "notes": ["Our DFT code projects the states on free atoms' orbitals, made orthogonal by Löwdin's method, and our own script averages over energy, so counts and shares are approximate.", "A shell's centre is the mean energy of the middle 80% of its filled states, over all its element's atoms, and its marks are the means around their 10% and 90% points. Its count includes its share of the bonds, so a formally empty shell has one too.", "Energies are from the valence-band top, and states are counted down to −12 eV, or −17 for Cs 5p, Rb 4p, Np 6d, Te 5s and Te 5p. A shell may have gaps between its marks, so its centre is a mean and needn't be a level. Weight in a distant band can pull a mark far out, and the centre too.", "In reality the 5f states of Np are much changed by spin–orbit coupling and by correlation, which are left out, so their figures are only a rough guide.", "The shares of the highest filled and the lowest empty state are means over any states that are degenerate with them. Those within 0.3 eV can differ, since a flatter band nearby can outweigh that state.", "The rest of the states lies in shells that aren't named, such as most elements' outer s, or in no orbital, as between the atoms. Most metals' empty p shells aren't projected on, so their neighbours' counts and shares take in part of that weight.", "The empty d shell of Cs isn't projected on, so the other atoms' shares take in part of that weight.", "The d shell of Np is wide enough to take in part of the neighbours' states, so its weight in the filled states can be too high.", "These states are calculated without spin–orbit coupling, which would split Cs 5p, Rb 4p and Te 5p.", "The remaining notes are on the crystal's structure and ground state.", "A partly filled 5f shell has several states in r²SCAN, and a calculation can end in one that is up to 0.1 eV per atom above the lowest, with another gap and another ranking of the magnetic orders.", "The ground state's moments on neptunium are the spins alone, without the orbital moments that spin–orbit coupling brings. The real moments on neptunium, and their order, may be quite different, or they may vanish.", "With moments on an open 5f shell, the gap in r²SCAN+rVV10 was typically one to two thirds of HSE06's in our tests, both without spin–orbit coupling, which may narrow them.", "With spin–orbit coupling a gap in r²SCAN+rVV10 is usually too narrow, so it needn't be nearer the real one than the gap without.", "r²SCAN+rVV10 can choose the wrong magnetic order, or give one to a crystal that really has none."], "caution": "The crystal's structure or ground state is in some doubt; see the notes after the results.", "structure": {"cell": {"a": 22.111, "b": 4.653, "c": 10.509, "beta": 107.94}, "sites": [["Cs", "2a", 0, 0, 0], ["Cs", "4i", 0.3485, 0, 0.667], ["Rb", "2c", 0, 0, 0.5], ["Np", "4i", 0.3282, 0, 0.1635], ["Te", "4i", 0.1752, 0, 0.644], ["Te", "4i", 0.1803, 0, 0.0467], ["Te", "4i", 0.4664, 0, 0.2362]], "relaxed_in": "r²SCAN+rVV10", "starting_structure": "a calculated one from the Alexandria database"}, "values": {"filled_shells": {"Cs 5p": {"electrons_per_atom": 6.0, "centre_eV": -8.64, "lower_mark_eV": -9.1, "upper_mark_eV": -8.1}, "Rb 4p": {"electrons_per_atom": 6.0, "centre_eV": -10.55, "lower_mark_eV": -10.7, "upper_mark_eV": -9.9}, "Np 6d": {"electrons_per_atom": 2.3, "centre_eV": null, "lower_mark_eV": null, "upper_mark_eV": -1.0}, "Np 5f": {"electrons_per_atom": 4.0, "centre_eV": -1.08, "lower_mark_eV": -1.6, "upper_mark_eV": -0.5}, "Te 5s": {"electrons_per_atom": 1.7, "centre_eV": -9.94, "lower_mark_eV": -10.6, "upper_mark_eV": -8.8}, "Te 5p": {"electrons_per_atom": 4.7, "centre_eV": -1.37, "lower_mark_eV": -2.6, "upper_mark_eV": -0.4}}, "shares_within_0.3_eV_of_the_valence_band_top_percent": {"Te 5p": 77, "Np 5f": 15, "Np 6d": 4, "the rest": 3}, "shares_within_0.3_eV_of_the_conduction_band_bottom_percent": {"Np 5f": 79, "Te 5p": 14, "Np 6d": 3, "Te 5s": 1, "the rest": 2}, "shares_of_the_highest_filled_state_percent": {"Te 5p": 80, "Np 5f": 10, "Np 6d": 8, "the rest": 2}, "shares_of_the_lowest_empty_state_percent": {"Np 5f": 79, "Te 5p": 15, "Np 6d": 3, "Te 5s": 1, "the rest": 3}}, "ground_state": {"method": "r²SCAN+rVV10", "program": "our DFT code", "energy_above_hull_meV_per_atom": 61, "magnetic_order": "antiferromagnetic"}, "notes_on_the_results": {"notes": ["Part of Np 6d lies far down, among the s bands, which pull its lower mark down to −9.9 eV, and can pull its centre too, which comes out at −2.71 eV, so neither is given as a value.", "The highest energy at which Cs 5p holds most of the states is −7.82 eV, and the next band begins 4.65 eV above that. The highest energy at which Rb 4p holds most of the states is −10.42 eV, with no empty range between that and the next filled states.", "The remaining notes are on the crystal's structure and ground state.", "Against the structure on which the magnetic orders were first compared, the lowest one's relaxation strains the crystal by up to 1.3%.", "The ground state's band edges weren't searched for again with spin–orbit coupling, so its gap with that may be too wide."]}, "run_times": {"this_property": ["Our DFT code, r²SCAN+rVV10 single point with density of states (24 atoms, 36 k-points, 6×6×6 k-mesh for the density of states, spin-polarised): 14 min on 16 vCPUs (Intel Xeon)."]}}